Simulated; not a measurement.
{"material": "amorphous As₃₅Sb₁₂Te₅₃", "family": "selector and phase-change alloys", "design": {"base": "Te", "second": "As", "second_percent": 35, "third": "Sb", "third_percent": 12, "fourth": null, "fourth_percent": 0}, "nominal_atomic_percent": {"As": 35.0, "Sb": 12.0, "Te": 53.0}, "method": "One cell of this glass, which learned potentials quenched from the melt and DFT then relaxed. One cell's values scatter about the glass's. The melts were cooled under a load, which was chosen to bring six trial glasses near their measured densities. So fast a quench leaves more disorder than a real glass has, and the composition may really crystallise or unmix. VASP then calculated the cells in r²SCAN+rVV10 at one k-point, without spin. A cell counts as relaxed if no force is over 0.15 eV/Å. A learned potential proposes how the ions follow a strain or a field, and directions in which it slides are pinned. That can leave one cell's modulus a fifth too high. The moduli are Voigt's averages, an upper bound. Neighbours are counted within 0.4 Å of the sum of their covalent radii but not across four-membered rings, and their means are over the atoms. The mean bond length averages each kind of bond's median. The formation energy is from the elements' crystals and molecules, whose runs had their own cutoff and k-meshes, with no correction. The electrons' responses are plain r²SCAN's. The spectrum is of independent electrons on a finer mesh, with the empty bands raised by HSE06's shift. Tauc's line is fitted where α is 100,000 to 400,000 per cm. The index is at 1550 nm, from that spectrum alone. The index leaves out the defects' absorption, below the Tauc gap or under 0.25 eV in r²SCAN. A nearly gapless cell's index can be a fifth from the others'.", "check_against_measurements": {"summary": "Against measurements on chalcogenide films and glasses, this method's mean error, and its root-mean-square error in a change, were: density 3% low and 4% (32 cases, and 1 with no value); Young's modulus 14% low and 20% (32 cases); index 7% high and 11% (18 cases); dielectric constant κ 4% high and 24% (8 cases, and 2 with no value); Tauc gap 22% low and 29% (27 cases). Over amorphous materials of all sorts, they were 1% high and 2% for 50 bond lengths, and 1% high and 13% for 53 coordination numbers. Between like materials the Tauc gap did no better than predicting no change. There were too few cases to judge dielectric constant κ. No formation energy or thermal conductivity was compared.", "properties": {"density": {"bar": "met", "least_change_taken_as_resolved": "10%"}, "Young's modulus": {"bar": "missed, with an error in a change of 20%, against a bar of 13% and 44% for predicting no change", "least_change_taken_as_resolved": "22%"}, "refractive index": {"bar": "missed, with an error in a change of 11%, against a bar of 3.5% and 22% for predicting no change", "least_change_taken_as_resolved": "13%"}, "mean bond length": {"bar": "missed, with an error in a change of 2.7% among films, against a bar of 2% and 22% for predicting no change", "least_change_taken_as_resolved": "4%"}, "mean coordination number": {"bar": "missed, with an error in a change of 13% (15% among films), against a bar of 10% and 69% for predicting no change", "least_change_taken_as_resolved": "17%"}}, "failed": {"Tauc gap, between like materials": "an error in a change of 29%, against a bar of 9% and 24% for predicting no change"}}, "atoms_in_the_cell": {"As": 34, "Sb": 12, "Te": 52}, "density_g_per_cm3": 5.373, "youngs_modulus_gpa": 15.311, "mean_coordination": 2.612, "mean_bond_length_angstrom": 2.718, "formation_energy_ev_per_atom": 0.09, "refractive_index": 4.37, "tauc_gap_ev": 0.694, "bulk_modulus_gpa": 14.144, "shear_modulus_gpa": 5.801, "hse06_gap_between_levels_at_gamma_ev": 0.836, "failures": ["It gave no response to a field. The electrons didn't reach self-consistency."], "structure_from_the_learned_potential": {"cubic_cell_side_angstrom": 14.569, "positions_angstrom": {"As": [[12.774, 3.794, 5.609], [10.208, 0.772, 2.016], [2.762, 6.877, 11.258], [8.589, 0.338, 9.71], [3.175, 9.244, 0.221], [12.715, 4.208, 3.173], [4.557, 6.02, 0.35], [7.958, 12.143, 0.068], [8.305, 8.546, 12.599], [5.859, 3.397, 7.474], [0.54, 1.987, 7.696], [10.965, 10.671, 10.232], [9.907, 11.188, 2.844], [1.167, 5.51, 8.531], [5.981, 0.575, 13.533], [8.9, 13.08, 11.344], [12.361, 7.185, 4.149], [3.03, 7.098, 8.824], [2.399, 3.605, 7.6], [12.21, 10.438, 2.367], [0.219, 12.064, 9.903], [6.075, 11.202, 13.359], [14.566, 9.64, 9.951], [2.104, 12.614, 11.381], [8.846, 9.379, 4.192], [8.902, 9.91, 6.648], [4.574, 13.151, 13.285], [1.097, 9.852, 1.414], [2.307, 6.956, 14.459], [4.243, 12.748, 1.13], [8.232, 14.203, 13.378], [0.109, 2.299, 5.311], [11.848, 9.008, 11.814], [7.614, 4.66, 12.687]], "Sb": [[8.843, 2.602, 4.345], [11.639, 4.909, 13.405], [3.08, 0.499, 1.895], [5.049, 10.522, 6.175], [2.306, 14.521, 7.606], [10.781, 1.163, 12.831], [7.156, 6.189, 4.918], [14.411, 3.917, 10.665], [12.243, 6.816, 8.431], [1.773, 9.301, 7.916], [13.119, 14.472, 4.493], [1.626, 11.675, 4.36]], "Te": [[6.047, 0.054, 9.141], [2.043, 4.065, 4.923], [6.974, 8.219, 7.241], [10.257, 5.031, 2.89], [3.036, 8.56, 5.097], [12.673, 1.72, 2.176], [3.993, 4.184, 2.198], [13.307, 2.598, 13.149], [10.022, 13.454, 8.023], [0.94, 7.209, 2.103], [3.423, 4.335, 10.824], [4.148, 3.849, 13.496], [9.552, 2.744, 0.236], [8.525, 6.555, 14.29], [4.819, 5.58, 6.396], [6.887, 5.952, 10.502], [11.458, 13.697, 0.315], [2.149, 1.085, 13.876], [7.056, 4.161, 2.664], [10.257, 10.039, 13.66], [5.122, 7.706, 3.267], [2.833, 9.844, 12.277], [0.881, 13.025, 13.701], [12.192, 3.922, 8.926], [3.827, 11.051, 8.745], [12.233, 0.162, 9.355], [9.815, 7.772, 10.53], [6.677, 13.391, 2.007], [5.161, 7.941, 11.675], [13.791, 6.315, 11.984], [7.233, 0.384, 5.322], [6.533, 10.142, 3.163], [14.036, 10.272, 13.977], [14.473, 6.771, 6.61], [7.046, 11.269, 10.926], [8.365, 4.046, 6.834], [13.264, 9.667, 4.654], [12.527, 10.029, 8.239], [1.15, 4.006, 1.896], [0.689, 13.588, 2.44], [11.376, 1.607, 6.172], [12.605, 12.702, 11.281], [4.03, 12.988, 4.829], [10.565, 6.845, 6.133], [0.215, 12.753, 6.675], [10.38, 13.161, 4.458], [5.922, 1.854, 11.239], [5.029, 1.991, 5.416], [1.828, 0.532, 10.38], [7.474, 12.048, 7.069], [9.878, 3.977, 11.332], [11.273, 7.998, 1.864]]}}, "structure_relaxed_by_dft": {"cubic_cell_side_angstrom": 14.872, "positions_angstrom": {"As": [[12.997, 3.871, 5.714], [10.567, 0.93, 1.926], [2.934, 7.033, 11.251], [8.714, 0.204, 10.069], [3.187, 9.36, 0.201], [12.838, 4.293, 3.268], [4.361, 6.149, 0.098], [8.195, 12.412, 0.126], [8.485, 8.475, 12.812], [6.094, 3.353, 7.305], [0.563, 2.244, 7.731], [11.377, 10.988, 10.721], [10.141, 11.578, 3.013], [1.307, 5.648, 8.673], [6.044, 0.468, 13.858], [9.096, 13.284, 11.741], [12.568, 7.345, 4.34], [3.085, 7.365, 8.818], [2.503, 3.791, 7.546], [12.364, 10.588, 2.471], [0.345, 12.239, 10.119], [6.305, 11.391, 13.762], [0.081, 9.786, 10.248], [2.246, 12.981, 11.55], [8.988, 9.713, 4.244], [9.123, 10.234, 6.697], [4.727, 13.273, 13.595], [1.197, 10.173, 1.46], [2.101, 7.178, 14.679], [4.363, 12.859, 1.129], [8.353, 14.484, 13.707], [0.107, 2.458, 5.318], [12.112, 9.199, 12.274], [7.735, 4.711, 12.889]], "Sb": [[9.177, 2.582, 4.516], [11.862, 4.994, 13.653], [3.317, 0.365, 1.859], [5.135, 10.795, 6.27], [2.147, 0.086, 7.796], [10.934, 1.209, 12.958], [7.351, 6.489, 5.154], [14.725, 4.065, 10.912], [12.623, 6.862, 8.591], [1.671, 9.513, 8.065], [13.279, 14.761, 4.538], [1.609, 12.131, 4.536]], "Te": [[6.183, 14.705, 9.518], [1.96, 4.284, 4.942], [7.238, 8.489, 7.291], [10.332, 4.971, 3.043], [3.23, 8.804, 5.115], [13.042, 1.852, 2.171], [3.738, 4.222, 1.783], [13.495, 2.642, 13.276], [10.201, 13.644, 8.39], [0.899, 7.58, 2.114], [3.921, 4.661, 10.692], [3.922, 4.003, 13.48], [9.837, 2.791, 0.148], [8.772, 6.471, 14.557], [5.061, 5.632, 6.588], [7.152, 6.392, 10.926], [11.675, 14.092, 0.285], [2.187, 1.046, 14.291], [6.917, 3.844, 3.211], [10.462, 9.952, 14.161], [5.265, 7.86, 3.418], [2.857, 10.145, 12.593], [1.011, 13.236, 13.895], [12.554, 3.971, 9.122], [3.848, 11.159, 8.826], [12.461, 0.045, 9.61], [10.133, 7.916, 10.887], [6.782, 13.502, 2.086], [5.1, 8.35, 11.994], [13.932, 6.438, 12.176], [7.445, 0.202, 5.426], [6.656, 10.422, 3.202], [14.382, 10.597, 14.369], [14.755, 6.715, 6.71], [7.32, 11.37, 11.365], [8.617, 4.098, 6.942], [13.545, 9.765, 4.688], [12.83, 10.224, 8.669], [0.991, 4.181, 1.851], [0.824, 14.074, 2.566], [11.657, 1.65, 6.23], [13.079, 12.951, 11.575], [4.106, 13.293, 4.996], [10.813, 7.083, 6.371], [0.068, 13.249, 6.762], [10.72, 13.275, 4.907], [5.82, 1.691, 11.542], [5.503, 2.118, 5.002], [1.445, 0.489, 10.507], [7.622, 12.352, 7.186], [10.037, 4.008, 11.611], [11.372, 8.169, 2.043]]}}, "run_times": ["melt and quench on a learned NEP in LAMMPS, and an anneal on PET-MAD-S 1.6, 6 runs (98 to 102 atoms): 715 to 1,155 s each on 4 vCPUs (AMD EPYC, Intel Xeon).", "r²SCAN+rVV10 relaxation in VASP, 6 runs (98 to 102 atoms): 852 to 2,938 s each on 16 vCPUs (AMD EPYC).", "r²SCAN response to a field in VASP, with no result, 2 runs: 96 to 8,894 s each on 16 vCPUs (AMD EPYC).", "r²SCAN+rVV10 elastic constants in VASP, 6 runs (98 to 102 atoms): 843 to 1,564 s each on 16 vCPUs (AMD EPYC, Intel Xeon).", "HSE06 levels in VASP, 4 runs (98 to 102 atoms): 162 to 240 s each on 16 vCPUs (AMD EPYC, Intel Xeon).", "r²SCAN optical spectrum in VASP, 4 runs (98 to 102 atoms): 350 to 995 s each on 16 vCPUs (AMD EPYC, Intel Xeon).", "r²SCAN response to a field in VASP, 2 runs (102 atoms): 2,771 to 9,732 s each on 16 vCPUs (AMD EPYC, Intel Xeon).", "r²SCAN+rVV10 force constants in VASP (102 atoms): 858 s on 16 vCPUs (AMD EPYC)."]}